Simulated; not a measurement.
{"formula": "Rb2Zn2Te3", "space_group": "C2/m", "property": "Bader charges", "method": {"name": "r²SCAN+rVV10, with Bader's analysis of the density", "program": "our DFT code", "known_error": "In our tests on over 100 crystals, our DFT code's and VASP's mean charges of an element differed by 0.01 e in the median, and by about 0.3 e at most, in perchlorates, where our DFT code's match a calculation with all the electrons."}, "notes": ["Sites are numbered by element in the order of the structure's list, and are given only where an element's atoms differ by 0.05 e or more.", "A Bader charge is not an oxidation state: in a salt it's usually smaller, and in an alloy it also counts how the atoms share the space.", "Our own script averages the atoms' charges, and gives any maximum of the density on a bond between two like atoms of a non-metal or metalloid to those atoms.", "The values leave out spin–orbit coupling.", "The remaining notes are on the crystal's structure and ground state.", "Without spin–orbit coupling, a narrow gap in r²SCAN+rVV10 of a compound of Sb, Te, Hg or Tl can be too wide as well as too narrow."], "caution": "The crystal's structure or ground state is in some doubt; see the notes after the results.", "structure": {"cell": {"a": 18.778, "b": 4.465, "c": 13.885, "beta": 121.97}, "sites": [["Rb", "4i", 0.1003, 0, 0.4754], ["Rb", "4i", 0.2364, 0, 0.8523], ["Zn", "4i", 0.0804, 0, 0.1418], ["Zn", "4i", 0.4616, 0, 0.1815], ["Te", "4i", 0.0927, 0, 0.9591], ["Te", "4i", 0.3676, 0, 0.7316], ["Te", "4i", 0.4208, 0, 0.3271]], "relaxed_in": "r²SCAN+rVV10", "starting_structure": "a calculated one from the Alexandria database"}, "values": {"mean_charges_e": {"Rb": 0.78, "Zn": 0.58, "Te": -0.91}, "charges_of_unlike_sites_e": {"Te1": -0.83, "Te2": -0.85, "Te3": -1.05}, "mean_basin_volumes_Å3": {"Rb": 30.1, "Zn": 17.4, "Te": 48.7}}, "ground_state": {"method": "r²SCAN+rVV10", "program": "our DFT code", "energy_above_hull_meV_per_atom": 69, "magnetic_order": "none"}, "notes_on_the_results": {"notes": ["The basins leave out 2% of the cell, where the density is under 0.001 electrons per bohr³.", "The remaining notes are on the crystal's structure and ground state.", "The crystal's relaxation moved far from the starting structure."]}, "run_times": {"this_property": ["Our DFT code, r²SCAN+rVV10 single point with Bader charges (14 atoms, 96 k-points): 25 s on 16 vCPUs (Intel Xeon)."]}}